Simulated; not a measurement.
{"formula": "BaMgCdBi2", "space_group": "P3m1", "property": "refractive index and optical absorption", "method": {"name": "r²SCAN+rVV10 by independent particles, moved to HSE06's gap, without excitons, local fields, phonons or spin–orbit coupling", "program": "dft"}, "notes": ["The remaining notes are on the crystal's structure and ground state.", "Without spin–orbit coupling, the gap in r²SCAN+rVV10 of a compound of Pb, Bi or Po can be far wider than the real one, as it is in PbTe and Bi₂Te₃.", "With spin–orbit coupling a gap in r²SCAN+rVV10 is usually too narrow, so it needn't be nearer the real one than the gap without."], "caution": "Some of these results are doubtful; see the notes after them.", "structure": {"cell": {"a": 4.873, "c": 8.225}, "sites": [["Ba", "1a", 0, 0, 0], ["Mg", "1b", "1/3", "2/3", 0.3793], ["Cd", "1c", "2/3", "1/3", 0.6262], ["Bi", "1b", "1/3", "2/3", 0.7408], ["Bi", "1c", "2/3", "1/3", 0.2625]], "relaxed_in": "r²SCAN+rVV10", "starting_structure": "a calculated one from the Open Quantum Materials Database"}, "values": {"refractive_index_at_589_nm": null, "onset_of_direct_absorption_at_1_per_μm_eV": null}, "ground_state": {"method": "r²SCAN+rVV10", "program": "dft", "energy_above_hull_meV_per_atom": 0, "magnetic_order": "none"}, "notes_on_the_results": {"notes": ["The unshifted direct gap is under 0.15 eV. The dipoles grow as one over that gap, and a shift doesn't shrink them, so the absorption near the edge can be far too high. So none of the figures in these notes is given as a value.", "Optical spectrum by independent particles, in the DFT code with r²SCAN+rVV10, without excitons, local fields, phonons or spin–orbit coupling. Every transition is moved up by 0.14 eV, which makes the least direct gap 0.25 eV, as in HSE06. That is also its band gap.", "The transition across r²SCAN+rVV10's least direct gap, at Γ, is allowed: its Kane energy 2|p|²/m is 5.08 eV, as a mean over polarisations (7.6 across c and 0.00 along c). That is summed over the 2 transitions within about 0.03 eV of the lowest.", "Averaged over polarisations, absorption reaches 1 per μm (10⁴ cm⁻¹) at 0.36 eV, which is 0.12 eV above the band gap of 0.25 eV, and 10 per μm at 1.65 eV. At 589 nm (2.10 eV) it is 32 per μm.", "Some polarisation reaches 1 per μm at 0.30 eV, and at 0.60 eV all of them do, a spread of 0.30 eV. By axis, it is first reached at 0.30 eV across c and 0.60 eV along c.", "Up to 7 eV, the mean ε₂, smoothed by 0.1 eV, has a peak of 19 at 3.0 eV.", "With the ions held, the mean permittivity is 14.91 in the static limit, for a long-wave index of 3.86 and a birefringence of 0.333. At 589 nm the mean refractive index is 4.71 (4.51 across c and 5.09 along c), with a birefringence of 0.582. That photon's energy lies above the direct gap, so the index there is the real part of a complex one, and can change fast with the wavelength. The mean index doesn't rise from 656 nm to 486, where it is 4.31 and 3.94, so it has no Abbe number.", "Sunlight (AM1.5G) offers 69.0 mA/cm² above the band gap of 0.25 eV, of which a film 500 nm thick on a mirror, with no reflection at its front, absorbs 66.0. With only the radiative loss of a perfect absorber with that gap, the film's efficiency would be 2.8%.", "The shift exceeds the gap that it corrects, so the strength of the absorption near the edge is uncertain. With Bi, spin–orbit coupling could lower the edge by anything from almost nothing to about 1.2 eV, and no value from this spectrum is corrected for that. If p, d or f levels of Bi form a band edge, spin–orbit coupling mixes them, which can shrink the spread between polarisations."], "on_the_method": {"known_error": "Our tests don't cover a spectrum that fails its checks."}}, "run_times": {"this_property": ["HSE06 single point (5 atoms, 144 k-points): 18 s on 16 vCPUs (AMD EPYC).", "HSE06 single point with band energies, 3 runs (5 atoms, 144 k-points, bands at 4 k-points): 30 to 39 s each on 16 vCPUs (AMD EPYC), summing to 1.8 min.", "r²SCAN+rVV10 single point with independent-particle optics (5 atoms, 243 k-points, 70 bands, k·p interpolation between the k-points): 37 s on 4 vCPUs (AMD EPYC).", "r²SCAN+rVV10 single point with independent-particle optics (5 atoms, 243 k-points, 1 k-point for the optics, 13 empty bands): 17 s on 4 vCPUs (AMD EPYC).", "Together these used 37 vCPU-minutes."]}}